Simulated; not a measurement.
{"formula": "SrFeN3", "space_group": "Cmcm", "property": "magnetic ground state among collinear orders", "method": {"name": "r²SCAN", "program": "dft", "known_error": "On insulators without a U in our tests, it told rightly whether a magnet has a net moment or is an antiferromagnet in 124 of 135, missed measured ordered moments by 0.4 μB on average, and gave an order to 9 of 22 that really have none. Its competing phases and elements may have used one too. Put on one zero, their energies agreed within 0.13 meV per atom in nine of ten, but about one magnetic run in fifty ended in another state."}, "notes": ["The moments are spins alone, and a site's is that within a sphere whose radius is about 0.4 of its atom's shortest bond.", "A label such as N2 counts that element's sites, in the structure's order."], "caution": "Some of these results are doubtful; see the notes after them.", "values": {"magnetic_order": "antiferromagnetic", "kind_of_order_is_decided_in_this_method": true, "net_moment_μB_per_formula_unit": 0.0, "site_moments_μB": {"Fe": [2.39, -2.39], "N2": [0.13, -0.13]}, "list_of_orders": [{"order": "the ground state's order (spins opposed in all of the Fe–Fe pairs at 3.61 Å, none at 4.07 Å and all at 5.12 Å)", "energy_meV_per_magnetic_atom": -417}, {"order": "spins opposed in all of the Fe–Fe pairs at 3.61 Å, none at 4.07 Å and none at 5.12 Å", "energy_meV_per_magnetic_atom": -413}, {"order": "spins opposed in all of the Fe–Fe pairs at 3.61 Å, all at 4.07 Å and half at 5.12 Å (1.7 μB on Fe)", "energy_meV_per_magnetic_atom": -132}, {"order": "spins opposed in none of the Fe–Fe pairs at 3.61 Å, none at 4.07 Å and all at 5.12 Å", "energy_meV_per_magnetic_atom": -11.9}, {"order": "parallel spins", "energy_meV_per_magnetic_atom": 0}]}, "structure": {"cell": {"a": 4.071, "b": 11.979, "c": 5.662}, "sites": [["Sr", "4c", 0, 0.3828, 0.25], ["Fe", "4c", 0, 0.0933, 0.25], ["N", "4a", 0, 0, 0], ["N", "8g", 0.1509, 0.6917, 0.25]], "relaxed_in": "r²SCAN", "starting_structure": "a calculated one from the Alexandria database"}, "ground_state": {"method": "r²SCAN", "program": "dft", "energy_above_hull_meV_per_atom": 0}, "notes_on_the_results": {"notes": ["By their coarse meshes of k-points, the list's energies can be several meV off.", "In a separate calculation of its elastic constants at 0 K, a strain lowered the structure's energy, so it came out mechanically unstable. These values are for it undistorted.", "Spins are opposed in all of the Fe–Fe pairs at 3.61 Å and in none at 4.07 Å. The spins form alternating (001) layers, 2.8 Å apart. The pairs that N bridges at over 140° are Fe–N–Fe at 3.61 Å (180°), all opposed.", "This is the lowest state found from 22 collinear starts. The list's distances and energies, per Fe, are from rougher runs with fewer k-points, on one structure close to the final one. With the two compared states relaxed and with the full k-points, this state lies 363 meV per Fe below parallel spins. The list leaves out further states, from +43 up.", "Calculated moments can open a gap as narrow as this crystal's in one that is really a metal, as r²SCAN's do in TaSe₂, though a real gap may also be wider."]}}